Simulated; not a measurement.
{"fragment": "cyclo[C(CH3)(SiCl2)CHCHCHCH]", "formula": "SiC6H7Cl2", "face": "HfSi(210)", "about": "Part of a network of reactions for the thermal atomic layer deposition of HfSi on itself. The slab was cut from the crystal at rev-vdW-DF2's lattice (a = 6.878, b = 3.778, c = 5.234 Å), and is 6.0 Å thick, with its lowest 42% of atoms held and Si outermost. In rev-vdW-DF2 it had the lowest surface energy of 39 endings of 9 low-index faces that aren't polar, each in its smallest cell, at chemical potentials midway between those of the film's equilibria with its two neighbouring solids. In rev-vdW-DF2's tests of this slab with Cl, CO and an adatom, a finer k-mesh than the energies' moved an energy of adsorption by up to 0.004 eV (0.2%), a wider cell (where the site was the same) by 0.009 eV (0.5%), and more held layers by 0.07 eV (4.1%), where the percentages are of those energies' mean size.", "method": "Plane-wave PAW DFT. rev-vdW-DF2 made the structures and vibrations, from starts that learned potentials proposed, and r²SCAN+rVV10, optB88-vdW and RPBE are single points on those structures. optB88-vdW is close kin to rev-vdW-DF2, so their agreement shows little, and RPBE has no dispersion, so it binds large fragments too weakly. A star marks what is adsorbed. Each fragment is alone in its cell on a clean face, where a film that grows is crowded and rough. Energies are electronic, with no zero-point energy unless they say so. The slab is Hf24Si24, with its lowest 20 atoms held, in a cell of 1.07 nm² by 25 Å, with a dipole correction. Its k-mesh is 2×2 shifted for structures and 3×3 for energies, which are extrapolated from a Gaussian smearing of 0.2 eV. Each energy had a search for lower electronic states. rev-vdW-DF2's also tested for a magnet, and the other methods have spin only where it found one. Free molecules and solids were relaxed in rev-vdW-DF2 too, in cells and meshes of their own, and each method has one cutoff for them and the slab. Atoms count as bonded within 1.22 times the sum of their covalent radii plus 0.1 Å, and hollows of different stacking aren't told apart. Wavenumbers are with the slab held still, so by the reduced mass the stretch of a bond to one of its atoms is too low, by up to about half where that atom is much the lighter.", "search": "The learned potential PET-MAD relaxed 112 starts, which were made by docking it at random sites. It then tried 96 changes to the lowest. Another learned potential relaxed 144 more starts. DFT relaxed 5 of the proposed structures.", "known_errors": ["Against 9 binding energies of H, O and small molecules on Ru, Rh and Ir, derived from measurements, the mean absolute error was 0.33 eV (29% of the mean size) in rev-vdW-DF2, 0.49 (43%) in r²SCAN+rVV10, 0.33 (29%) in optB88-vdW and 0.29 (25%) in RPBE. In rev-vdW-DF2, all of them were too strong. RPBE's error is mostly that of NH₃ and two alkanes, which it binds too weakly or not at all. In rev-vdW-DF2, 7 differences between them of over 0.2 eV (0.61 on average) were 25% off, and 100% had the right sign. So rev-vdW-DF2 missed our pass mark (0.2 eV and 25%, with differences under 50% off and 85% right in sign). Trends between faces are barely tested. No measured case had a halogen, a precursor or a large ligand, or was on Mo or a compound.", "A random 75 early fragments were searched again, about three times as hard and from another seed. In rev-vdW-DF2 that found a state over 0.1 eV lower (3% of a mean formation energy) in 6 of them, by at most 0.8 eV. The larger ones among them had had about 50 to 65 starts on PET-MAD, where later ones have 112."], "first_starts_that_became_something_else_on_PET-MAD": {"cyclo[C(CH3)(SiCl)CHCHCHCH]* + Cl*": 16, "[CH3][C]12[CH][CH][CH][CH]1[Si]2[Cl]* + Cl*": 8, "cyclo[C(CH3)CH(SiCl2)CHCHCH]*": 7, "(MeCp)* + SiCl2*": 5, "others": 12}, "formation_energy_eV": {"reaction": "6 CH4(g) + SiH4(g) + 2 HCl(g) → cyclo[C(CH3)(SiCl2)CHCHCHCH]* + 11.5 H2(g)", "rev-vdW-DF2": 2.58, "r²SCAN+rVV10": 3.4, "optB88-vdW": 2.55, "RPBE": 5.67, "range": "3.12 eV, 88% of their mean size (0.85 eV without RPBE)", "signs": "agree"}, "in_rev-vdW-DF2": {"bonded": "Si to 1 Hf and 1 Si; Cl to 1 Hf; C to 1 Hf (×2); C to 2 Hf; C to 1 Si", "bonds_to_the_slab_Å": {"Si6–Hf(s)": [2.69], "Si6–Si(s)": [2.8], "Cl7–Hf(s)": [2.6], "C9–Hf(s)": [2.7], "C11–Hf(s)": [2.45], "C13–Hf(s)": [2.6, 2.62], "C15–Si(s)": [1.96]}, "own_bonds_Å": {"C1–C5": 1.54, "C5–Si6": 1.93, "Si6–Cl7": 2.37, "Si6–Cl8": 2.12, "C5–C9": 1.53, "C9–C11": 1.39, "C11–C13": 1.44, "C5–C15": 1.55, "C13–C15": 1.52}, "bader_charge_e": -1.62, "bader_charges_e": {"C1": 0.02, "C5": -0.56, "Si6": 1.41, "Cl7": -0.69, "Cl8": -0.76, "C9": -0.16, "C11": -0.17, "C13": -0.35, "C15": -0.55}, "work_function_eV": {"clean": 4.4, "with_it": 4.5}, "d_band_centre_of_the_bonded_atoms_when_clean_eV": 1.42, "largest_move_of_a_slab_atom_Å": 0.18, "poses_and_their_eV_above_it_on_the_structures_mesh": [["Si to 1 Hf; Cl to 1 Hf (×2); C to 1 Hf", -0.01], ["Si to 1 Hf and 1 Si; Cl to 1 Hf; C to 1 Hf (×2); C to 2 Hf; C to 1 Si", 0.0]], "structure_Å": "C1 0.00 0.00 4.07; H2 1.01 0.38 4.26; H3 -0.73 0.76 4.41; H4 -0.14 -0.91 4.68; C5 -0.20 -0.30 2.58; Si6 1.09 -1.49 1.77; Cl7 2.94 -0.08 2.21; Cl8 1.44 -2.96 3.27; C9 -1.64 -0.77 2.35; H10 -2.03 -1.68 2.80; C11 -2.43 0.32 1.98; H12 -3.52 0.34 2.02; C13 -1.62 1.37 1.43; H14 -1.98 2.42 1.52; C15 -0.18 0.98 1.71; H16 0.45 1.79 2.11; Hf(s) 0.95 -2.02 -0.86; Si(s) 0.45 0.50 -0.09; Hf(s) 3.15 0.54 -0.30; Hf(s) -2.11 -0.52 -0.30; Hf(s) -1.49 2.66 -0.85"}, "run_times": ["a search for a fragment's poses with the learned potential PET-MAD (64 atoms): 1,030 s on 16 vCPUs (Intel Xeon).", "relaxations with a learned potential, and not DFT (64 atoms): 32 s on one shared H100.", "rev-vdW-DF2 relaxation of a slab, 6 runs (48 to 64 atoms): 69 to 711 s each on 16 vCPUs (AMD EPYC, Intel Xeon).", "rev-vdW-DF2 single point on a slab, with a search for lower electronic states, 4 runs (48 to 64 atoms): 46 to 500 s each on 16 vCPUs (AMD EPYC, Intel Xeon).", "r²SCAN+rVV10 single point on a slab, with a search for lower electronic states, 2 runs (48 to 64 atoms): 94 to 261 s each on 16 vCPUs (AMD EPYC, Intel Xeon).", "optB88-vdW single point on a slab, with a search for lower electronic states, 2 runs (48 to 64 atoms): 47 to 55 s each on 16 vCPUs (AMD EPYC, Intel Xeon).", "RPBE single point on a slab, with a search for lower electronic states, 2 runs (48 to 64 atoms): 33 to 67 s each on 16 vCPUs (AMD EPYC, Intel Xeon).", "rev-vdW-DF2 force constants of an adsorbate by finite differences in the DFT code, 3 runs (64 atoms): 656 to 1,135 s each on 16 vCPUs (Intel Xeon)."]}